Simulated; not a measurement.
{"material": "amorphous Al₁O₁.₀₉N₀.₂₇ on GaN", "family": "amorphous insulators on GaN and silicon carbide", "design": {"channel": "GaN", "host": "Al", "guest": null, "share": 0.5, "nitrogen": 0.2}, "what": "one periodic stack of amorphous Al₁O₁.₀₉N₀.₂₇ and GaN(0001), with two interfaces", "formula": "Al57Ga120H18N137O69", "method": "Quenched from the melt with the learned potential PET-MAD, and partly relaxed in r²SCAN with the channel's inner planes held. The barriers use this stack's line-up, HSE06 edges for the channel, and dielectric-dependent PBE0 edges for the vibrating glass. The channel is two mirrored halves, whose backs are capped with hydrogen and face each other across a gap.", "check_against_measurements": {"summary": "Barriers for holes were compared with 18 photoemission values from three groups, mostly of simple oxides on GaN. A change of insulator within one group's values was 0.63 eV off, against 1.03 eV for predicting no change, but among the metal oxides alone it was hardly better than predicting no change. Barriers for electrons failed the same check (1.6 eV off, no better than no change), and oxynitrides, the interface's own dipole and the other properties are unchecked.", "properties": {"barrier for holes": {"bar": "missed, with an error in a change of 0.63 eV, where 0.5 was allowed and predicting no change gives 1.03", "least_change_taken_as_resolved": "0.65 eV"}}, "failed": {"barrier for electrons": "an error in a change of 1.63 eV, against a bar of 0.50 and 1.60 for predicting no change"}}, "known_limit": "Against 12 measured cases on GaN and SiC, ten of this method's conduction edges were within about 0.8 eV, as often high as low. MgO's was about 3 eV too low, and that of an oxide of Al and Ti 1.5 eV too high. So a change in the barrier for electrons between insulators was no better than predicting none.", "caveats": ["By our own rule, a cell is partly crystallised if its cations' strongest Bragg peak is over half a perfect crystal's. Glassy ones have 0.15 to 0.4 of it, and some lie between.", "The hybrid's gaps of these glasses can miss those of real films by about 2 eV either way. Silica's is 9.9 eV against a measured 8.9 (Afanas'ev and Stesmans, 2000), and MgO's barriers on GaN are 2.3 eV for holes and 0.1 for electrons, against a measured 1.2 and 2.8 (Supardan and colleagues, 2019)."], "against_photoemission": "This very pair wasn't compared. In the check's Al₂O₃ on GaN, the insulator's conduction edge over the channel's valence edge is 0.13 eV above the median of 3 series of measurements (whose values span 0.8 eV), and the barrier for holes is within 0.1 eV of the median of 2 series of measurements (whose values span 0.8 eV). Nitrogen moves the valence edge, and this design may miss by another amount.", "quench_ps": 13.8, "partly_crystallised": false, "strongest_bragg_peak_of_the_cations": 0.206, "barriers_ev": {"electrons": 2.069, "holes": 0.699}, "r2scan_gap_at_one_k_point_ev": 1.693, "largest_force_left_ev_angstrom": 0.032, "structure_from_learned_potential": {"lattice_angstrom": [[9.567, 5.524, 0.0], [-9.567, 5.524, 0.0], [0.0, 0.0, 45.598]], "sites_fractional": [["Ga", 0.9971, 0.5004, 0.6131], ["Ga", 0.1702, 0.8343, 0.6184], ["Ga", 0.0018, 0.0069, 0.6145], ["Ga", 0.1689, 0.3423, 0.6142], ["Ga", 0.3397, 0.6762, 0.6156], ["Ga", 0.3341, 0.1753, 0.6128], ["Ga", 0.5023, 0.506, 0.613], ["Ga", 0.6689, 0.8429, 0.6163], ["Ga", 0.4997, 0.0056, 0.615], ["Ga", 0.6625, 0.333, 0.6149], ["Ga", 0.832, 0.6655, 0.6132], ["Ga", 0.8332, 0.1711, 0.6154], ["N", 0.1684, 0.6694, 0.6024], ["N", 0.3309, 0.0035, 0.6023], ["N", 0.1668, 0.1728, 0.6003], ["N", 0.3359, 0.5078, 0.6006], ["N", 0.5029, 0.8408, 0.6011], ["N", 0.5005, 0.3396, 0.5998], ["N", 0.6686, 0.6752, 0.6009], ["N", 0.8348, 0.0044, 0.6009], ["N", 0.6658, 0.1681, 0.6006], ["N", 0.831, 0.4995, 0.5998], ["N", 0.0037, 0.8366, 0.6035], ["N", 0.0003, 0.3356, 0.6001], ["Ga", 0.1673, 0.6673, 0.5588], ["Ga", 0.3328, 0.9997, 0.5587], ["Ga", 0.1664, 0.1675, 0.5578], ["Ga", 0.3334, 0.501, 0.558], ["Ga", 0.5008, 0.8342, 0.5584], ["Ga", 0.5007, 0.3342, 0.5575], ["Ga", 0.667, 0.6685, 0.5581], ["Ga", 0.8331, 0.0005, 0.5584], ["Ga", 0.6669, 0.1667, 0.5582], ["Ga", 0.8327, 0.4993, 0.5577], ["Ga", 0.0013, 0.834, 0.5591], ["Ga", 0.9997, 0.3329, 0.5579], ["N", 0.0, 0.5, 0.5443], ["N", 0.1667, 0.8333, 0.5443], ["N", 0.0, 0.0, 0.5443], ["N", 0.1667, 0.3333, 0.5443], ["N", 0.3333, 0.6667, 0.5443], ["N", 0.3333, 0.1667, 0.5443], ["N", 0.5, 0.5, 0.5443], ["N", 0.6667, 0.8333, 0.5443], ["N", 0.5, 0.0, 0.5443], ["N", 0.6667, 0.3333, 0.5443], ["N", 0.8333, 0.6667, 0.5443], ["N", 0.8333, 0.1667, 0.5443], ["Ga", 0.0, 0.5, 0.5014], ["Ga", 0.1667, 0.8333, 0.5014], ["Ga", 0.0, 0.0, 0.5014], ["Ga", 0.1667, 0.3333, 0.5014], ["Ga", 0.3333, 0.6667, 0.5014], ["Ga", 0.3333, 0.1667, 0.5014], ["Ga", 0.5, 0.5, 0.5014], ["Ga", 0.6667, 0.8333, 0.5014], ["Ga", 0.5, 0.0, 0.5014], ["Ga", 0.6667, 0.3333, 0.5014], ["Ga", 0.8333, 0.6667, 0.5014], ["Ga", 0.8333, 0.1667, 0.5014], ["N", 0.1667, 0.6667, 0.4874], ["N", 0.3333, 1.0, 0.4874], ["N", 0.1667, 0.1667, 0.4874], ["N", 0.3333, 0.5, 0.4874], ["N", 0.5, 0.8333, 0.4874], ["N", 0.5, 0.3333, 0.4874], ["N", 0.6667, 0.6667, 0.4874], ["N", 0.8333, 1.0, 0.4874], ["N", 0.6667, 0.1667, 0.4874], ["N", 0.8333, 0.5, 0.4874], ["N", 0.0, 0.8333, 0.4874], ["N", 1.0, 0.3333, 0.4874], ["Ga", 0.1667, 0.6667, 0.4445], ["Ga", 0.3333, 1.0, 0.4445], ["Ga", 0.1667, 0.1667, 0.4445], ["Ga", 0.3333, 0.5, 0.4445], ["Ga", 0.5, 0.8333, 0.4445], ["Ga", 0.5, 0.3333, 0.4445], ["Ga", 0.6667, 0.6667, 0.4445], ["Ga", 0.8333, 1.0, 0.4445], ["Ga", 0.6667, 0.1667, 0.4445], ["Ga", 0.8333, 0.5, 0.4445], ["Ga", 0.0, 0.8333, 0.4445], ["Ga", 1.0, 0.3333, 0.4445], ["N", 0.0, 0.5, 0.4304], ["N", 0.1667, 0.8333, 0.4304], ["N", 0.0, 0.0, 0.4304], ["N", 0.1667, 0.3333, 0.4304], ["N", 0.3333, 0.6667, 0.4304], ["N", 0.3333, 0.1667, 0.4304], ["N", 0.5, 0.5, 0.4304], ["N", 0.6667, 0.8333, 0.4304], ["N", 0.5, 0.0, 0.4304], ["N", 0.6667, 0.3333, 0.4304], ["N", 0.8333, 0.6667, 0.4304], ["N", 0.8333, 0.1667, 0.4304], ["Ga", 0.0, 0.5, 0.3875], ["Ga", 0.1667, 0.8333, 0.3875], ["Ga", 0.0, 0.0, 0.3875], ["Ga", 0.1667, 0.3333, 0.3875], ["Ga", 0.3333, 0.6667, 0.3875], ["Ga", 0.3333, 0.1667, 0.3875], ["Ga", 0.5, 0.5, 0.3875], ["Ga", 0.6667, 0.8333, 0.3875], ["Ga", 0.5, 0.0, 0.3875], ["Ga", 0.6667, 0.3333, 0.3875], ["Ga", 0.8333, 0.6667, 0.3875], ["Ga", 0.8333, 0.1667, 0.3875], ["N", 0.1667, 0.6667, 0.3735], ["N", 0.3333, 1.0, 0.3735], ["N", 0.1667, 0.1667, 0.3735], ["N", 0.3333, 0.5, 0.3735], ["N", 0.5, 0.8333, 0.3735], ["N", 0.5, 0.3333, 0.3735], ["N", 0.6667, 0.6667, 0.3735], ["N", 0.8333, 1.0, 0.3735], ["N", 0.6667, 0.1667, 0.3735], ["N", 0.8333, 0.5, 0.3735], ["N", 0.0, 0.8333, 0.3735], ["N", 1.0, 0.3333, 0.3735], ["H", 0.3333, 1.0, 0.3511], ["H", 0.1667, 0.1667, 0.3511], ["H", 0.3333, 0.5, 0.3511], ["H", 0.5, 0.8333, 0.3511], ["H", 0.6667, 0.6667, 0.3511], ["H", 0.6667, 0.1667, 0.3511], ["H", 0.8333, 0.5, 0.3511], ["H", 0.0, 0.8333, 0.3511], ["H", 1.0, 0.3333, 0.3511], ["Ga", 0.0078, 0.4929, 0.9979], ["Ga", 0.173, 0.8328, 0.001], ["Ga", 0.0011, 0.9973, 0.0004], ["Ga", 0.1676, 0.324, 0.9991], ["Ga", 0.3353, 0.6639, 0.0028], ["Ga", 0.3358, 0.1618, 0.0005], ["Ga", 0.4978, 0.4925, 0.9986], ["Ga", 0.6682, 0.8287, 0.0014], ["Ga", 0.5083, 0.9997, 0.002], ["Ga", 0.6738, 0.3366, 0.9971], ["Ga", 0.8449, 0.6649, 0.9994], ["Ga", 0.8351, 0.1633, 0.9986], ["N", 0.1673, 0.6628, 0.0141], ["N", 0.3397, 0.9985, 0.0146], ["N", 0.1698, 0.1614, 0.0143], ["N", 0.3318, 0.4939, 0.0141], ["N", 0.5027, 0.8306, 0.0155], ["N", 0.5021, 0.329, 0.0132], ["N", 0.6724, 0.6618, 0.0126], ["N", 0.8344, 0.996, 0.0141], ["N", 0.6718, 0.17, 0.0138], ["N", 0.8438, 0.4991, 0.0136], ["N", 0.0065, 0.8336, 0.0143], ["N", 0.0026, 0.3274, 0.0133], ["Ga", 0.1656, 0.6655, 0.057], ["Ga", 0.3341, 0.0001, 0.0573], ["Ga", 0.1672, 0.1663, 0.057], ["Ga", 0.333, 0.4983, 0.0569], ["Ga", 0.5004, 0.8333, 0.0579], ["Ga", 0.5009, 0.3329, 0.0563], ["Ga", 0.6676, 0.6655, 0.0563], ["Ga", 0.8336, 0.0001, 0.0569], ["Ga", 0.6682, 0.1685, 0.0565], ["Ga", 0.8348, 0.4996, 0.0562], ["Ga", 0.0005, 0.8333, 0.057], ["Ga", 0.0002, 0.3328, 0.0563], ["N", 0.0, 0.5, 0.071], ["N", 0.1667, 0.8333, 0.071], ["N", 0.0, 0.0, 0.071], ["N", 0.1667, 0.3333, 0.071], ["N", 0.3333, 0.6667, 0.071], ["N", 0.3333, 0.1667, 0.071], ["N", 0.5, 0.5, 0.071], ["N", 0.6667, 0.8333, 0.071], ["N", 0.5, 0.0, 0.071], ["N", 0.6667, 0.3333, 0.071], ["N", 0.8333, 0.6667, 0.071], ["N", 0.8333, 0.1667, 0.071], ["Ga", 0.0, 0.5, 0.1139], ["Ga", 0.1667, 0.8333, 0.1139], ["Ga", 0.0, 0.0, 0.1139], ["Ga", 0.1667, 0.3333, 0.1139], ["Ga", 0.3333, 0.6667, 0.1139], ["Ga", 0.3333, 0.1667, 0.1139], ["Ga", 0.5, 0.5, 0.1139], ["Ga", 0.6667, 0.8333, 0.1139], ["Ga", 0.5, 0.0, 0.1139], ["Ga", 0.6667, 0.3333, 0.1139], ["Ga", 0.8333, 0.6667, 0.1139], ["Ga", 0.8333, 0.1667, 0.1139], ["N", 0.1667, 0.6667, 0.128], ["N", 0.3333, 1.0, 0.128], ["N", 0.1667, 0.1667, 0.128], ["N", 0.3333, 0.5, 0.128], ["N", 0.5, 0.8333, 0.128], ["N", 0.5, 0.3333, 0.128], ["N", 0.6667, 0.6667, 0.128], ["N", 0.8333, 1.0, 0.128], ["N", 0.6667, 0.1667, 0.128], ["N", 0.8333, 0.5, 0.128], ["N", 0.0, 0.8333, 0.128], ["N", 1.0, 0.3333, 0.128], ["Ga", 0.1667, 0.6667, 0.1709], ["Ga", 0.3333, 1.0, 0.1709], ["Ga", 0.1667, 0.1667, 0.1709], ["Ga", 0.3333, 0.5, 0.1709], ["Ga", 0.5, 0.8333, 0.1709], ["Ga", 0.5, 0.3333, 0.1709], ["Ga", 0.6667, 0.6667, 0.1709], ["Ga", 0.8333, 1.0, 0.1709], ["Ga", 0.6667, 0.1667, 0.1709], ["Ga", 0.8333, 0.5, 0.1709], ["Ga", 0.0, 0.8333, 0.1709], ["Ga", 1.0, 0.3333, 0.1709], ["N", 0.0, 0.5, 0.1849], ["N", 0.1667, 0.8333, 0.1849], ["N", 0.0, 0.0, 0.1849], ["N", 0.1667, 0.3333, 0.1849], ["N", 0.3333, 0.6667, 0.1849], ["N", 0.3333, 0.1667, 0.1849], ["N", 0.5, 0.5, 0.1849], ["N", 0.6667, 0.8333, 0.1849], ["N", 0.5, 0.0, 0.1849], ["N", 0.6667, 0.3333, 0.1849], ["N", 0.8333, 0.6667, 0.1849], ["N", 0.8333, 0.1667, 0.1849], ["Ga", 0.0, 0.5, 0.2278], ["Ga", 0.1667, 0.8333, 0.2278], ["Ga", 0.0, 0.0, 0.2278], ["Ga", 0.1667, 0.3333, 0.2278], ["Ga", 0.3333, 0.6667, 0.2278], ["Ga", 0.3333, 0.1667, 0.2278], ["Ga", 0.5, 0.5, 0.2278], ["Ga", 0.6667, 0.8333, 0.2278], ["Ga", 0.5, 0.0, 0.2278], ["Ga", 0.6667, 0.3333, 0.2278], ["Ga", 0.8333, 0.6667, 0.2278], ["Ga", 0.8333, 0.1667, 0.2278], ["N", 0.1667, 0.6667, 0.2419], ["N", 0.3333, 1.0, 0.2419], ["N", 0.1667, 0.1667, 0.2419], ["N", 0.3333, 0.5, 0.2419], ["N", 0.5, 0.8333, 0.2419], ["N", 0.5, 0.3333, 0.2419], ["N", 0.6667, 0.6667, 0.2419], ["N", 0.8333, 1.0, 0.2419], ["N", 0.6667, 0.1667, 0.2419], ["N", 0.8333, 0.5, 0.2419], ["N", 0.0, 0.8333, 0.2419], ["N", 1.0, 0.3333, 0.2419], ["H", 0.3333, 1.0, 0.2642], ["H", 0.1667, 0.1667, 0.2642], ["H", 0.3333, 0.5, 0.2642], ["H", 0.5, 0.8333, 0.2642], ["H", 0.6667, 0.6667, 0.2642], ["H", 0.6667, 0.1667, 0.2642], ["H", 0.8333, 0.5, 0.2642], ["H", 0.0, 0.8333, 0.2642], ["H", 1.0, 0.3333, 0.2642], ["O", 0.4082, 0.1131, 0.803], ["Al", 0.147, 0.2591, 0.8818], ["O", 0.5758, 0.463, 0.903], ["O", 0.3127, 0.122, 0.959], ["Al", 0.5906, 0.4411, 0.9405], ["O", 0.7947, 0.7529, 0.9143], ["Al", 0.0698, 0.351, 0.9353], ["N", 0.394, 0.6989, 0.7572], ["N", 0.5783, 0.7737, 0.8125], ["Al", 0.4876, 0.2891, 0.6757], ["Al", 0.7992, 0.6479, 0.764], ["Al", 0.6123, 0.3671, 0.8335], ["O", 0.4214, 0.1323, 0.698], ["O", 0.9502, 0.6159, 0.6958], ["O", 0.0122, 0.049, 0.6549], ["N", 0.6455, 0.3189, 0.6558], ["Al", 0.4362, 0.0201, 0.8327], ["O", 0.33, 0.8315, 0.8146], ["O", 0.0835, 0.0814, 0.8636], ["Al", 0.347, 0.8696, 0.8824], ["N", 0.9758, 0.7496, 0.8663], ["Al", 0.2426, 0.5906, 0.8869], ["O", 0.2199, 0.8368, 0.9607], ["Al", 0.9361, 0.8757, 0.7966], ["O", 0.0135, 0.3463, 0.707], ["Al", 0.1622, 0.7772, 0.8004], ["Al", 0.0014, 0.3432, 0.6686], ["Al", 0.3554, 0.8322, 0.7455], ["O", 0.1767, 0.8943, 0.7087], ["Al", 0.0844, 0.4599, 0.8307], ["N", 0.2081, 0.7202, 0.9062], ["O", 0.5156, 0.0019, 0.9603], ["Al", 0.0701, 0.2365, 0.7244], ["Al", 0.0967, 0.2847, 0.7816], ["O", 0.3208, 0.4011, 0.8672], ["Al", 0.3806, 0.2071, 0.7297], ["O", 0.3797, 0.8439, 0.7033], ["O", 0.6296, 0.8246, 0.9606], ["O", 0.064, 0.2974, 0.8487], ["O", 0.3669, 0.7183, 0.8638], ["O", 0.4917, 0.6549, 0.9095], ["Al", 0.6674, 0.9943, 0.9455], ["Al", 0.8152, 0.4859, 0.6723], ["N", 0.8514, 0.5061, 0.7546], ["O", 0.4154, 0.0218, 0.9091], ["O", 0.9655, 0.4731, 0.6535], ["O", 0.1951, 0.811, 0.7617], ["O", 0.6145, 0.6162, 0.7579], ["Al", 0.6444, 0.6547, 0.8271], ["N", 0.8076, 0.6928, 0.8055], ["O", 0.2437, 0.0877, 0.7543], ["Al", 0.5714, 0.155, 0.7824], ["Al", 0.5192, 0.8666, 0.6765], ["Al", 0.8152, 0.1229, 0.8909], ["O", 0.731, 0.2044, 0.7568], ["Al", 0.8733, 0.5107, 0.9442], ["Al", 0.9017, 0.6423, 0.8332], ["O", 0.5033, 0.5266, 0.6547], ["Al", 0.1095, 0.9371, 0.8744], ["Al", 0.9539, 0.4859, 0.7205], ["Al", 0.3378, 0.9617, 0.6837], ["O", 0.0999, 0.954, 0.9142], ["Al", 0.6983, 0.9715, 0.8232], ["N", 0.6806, 0.8505, 0.6592], ["Al", 0.485, 0.6596, 0.948], ["O", 0.9923, 0.1406, 0.7577], ["O", 0.2589, 0.2486, 0.9108], ["N", 0.0324, 0.4956, 0.9538], ["O", 0.7518, 0.5075, 0.8525], ["Al", 0.9488, 0.8366, 0.9364], ["O", 0.5128, 0.9784, 0.8635], ["O", 0.6489, 0.0328, 0.7], ["O", 0.516, 0.4648, 0.8237], ["O", 0.2011, 0.8275, 0.6589], ["O", 0.6063, 0.0542, 0.8101], ["O", 0.4902, 0.9988, 0.7545], ["O", 0.0812, 0.5273, 0.8665], ["Al", 0.1285, 0.7269, 0.6935], ["O", 0.4845, 0.3756, 0.7092], ["O", 0.1837, 0.3862, 0.75], ["O", 0.7912, 0.6243, 0.6527], ["O", 0.9912, 0.2219, 0.9055], ["O", 0.1152, 0.9229, 0.804], ["O", 0.912, 0.0498, 0.7079], ["O", 0.8124, 0.0609, 0.8542], ["Al", 0.566, 0.7486, 0.7705], ["O", 0.524, 0.2125, 0.854], ["Al", 0.7031, 0.3368, 0.7398], ["O", 0.8163, 0.137, 0.9592], ["O", 0.7223, 0.2049, 0.8987], ["O", 0.2656, 0.9447, 0.8594], ["Al", 0.3267, 0.3985, 0.8283], ["O", 0.3811, 0.5457, 0.7074], ["O", 0.1999, 0.2086, 0.7069], ["O", 0.9931, 0.3554, 0.7971], ["N", 0.9352, 0.8469, 0.755], ["N", 0.775, 0.3517, 0.7033], ["O", 0.9096, 0.6851, 0.9594], ["O", 0.4889, 0.9939, 0.6563], ["Al", 0.1667, 0.1256, 0.9397], ["Al", 0.6641, 0.7809, 0.8975], ["Al", 0.6522, 0.0393, 0.7393], ["O", 0.224, 0.4612, 0.912], ["O", 0.337, 0.6652, 0.9612], ["Al", 0.6747, 0.6779, 0.6673], ["O", 0.7038, 0.9532, 0.9089], ["O", 0.3291, 0.2094, 0.6533], ["O", 0.5306, 0.2618, 0.7536], ["O", 0.0069, 0.9865, 0.9597], ["Al", 0.8837, 0.4377, 0.7903], ["N", 0.0189, 0.5962, 0.8123], ["Al", 0.5371, 0.5478, 0.7219], ["Al", 0.3957, 0.4414, 0.904], ["O", 0.1491, 0.6068, 0.7188], ["O", 0.8785, 0.5545, 0.907], ["N", 0.2018, 0.2376, 0.8063], ["Al", 0.0357, 0.6418, 0.886], ["Al", 0.3466, 0.522, 0.6694], ["Al", 0.2692, 0.5562, 0.7352], ["N", 0.6988, 0.3869, 0.9575], ["Al", 0.1734, 0.195, 0.6691], ["Al", 0.6985, 0.1954, 0.6783], ["Al", 0.3917, 0.7161, 0.8252], ["Al", 0.7715, 0.615, 0.8856], ["Al", 0.5584, 0.135, 0.8844], ["O", 0.8837, 0.9951, 0.8093], ["O", 0.6999, 0.914, 0.7525], ["O", 0.1375, 0.2721, 0.9594], ["Al", 0.1946, 0.6756, 0.945], ["O", 0.6844, 0.6635, 0.7038], ["O", 0.6824, 0.7039, 0.8647], ["N", 0.4843, 0.5004, 0.9576], ["Al", 0.2501, 0.1066, 0.7942], ["N", 0.84, 0.1778, 0.6572], ["O", 0.2724, 0.5292, 0.8197], ["O", 0.3787, 0.6886, 0.6564], ["Al", 0.9883, 0.12, 0.8374], ["Al", 0.8436, 0.0207, 0.6723], ["Al", 0.362, 0.9985, 0.9456], ["O", 0.7021, 0.3392, 0.8036], ["Al", 0.1237, 0.9079, 0.7444], ["Al", 0.8778, 0.9703, 0.7428], ["N", 0.1767, 0.3626, 0.6566]]}, "structure_after_r2scan": {"lattice_angstrom": [[9.567, 5.524, 0.0], [-9.567, 5.524, 0.0], [0.0, 0.0, 45.598]], "sites_fractional": [["Ga", 0.9944, 0.4997, 0.6136], ["Ga", 0.1677, 0.8335, 0.6186], ["Ga", 0.9998, 0.0065, 0.6149], ["Ga", 0.1665, 0.3416, 0.6146], ["Ga", 0.3373, 0.6753, 0.6159], ["Ga", 0.3317, 0.1748, 0.6133], ["Ga", 0.4996, 0.5053, 0.6134], ["Ga", 0.6664, 0.8421, 0.6166], ["Ga", 0.4969, 0.0045, 0.6155], ["Ga", 0.6595, 0.3315, 0.6155], ["Ga", 0.8291, 0.6643, 0.6137], ["Ga", 0.8305, 0.1702, 0.6158], ["N", 0.1662, 0.6687, 0.6025], ["N", 0.3287, 0.0033, 0.6024], ["N", 0.1647, 0.1723, 0.6005], ["N", 0.3337, 0.5072, 0.6008], ["N", 0.5004, 0.84, 0.6012], ["N", 0.4981, 0.339, 0.6001], ["N", 0.6661, 0.6743, 0.601], ["N", 0.8328, 0.0037, 0.6011], ["N", 0.6633, 0.1671, 0.6009], ["N", 0.8285, 0.4988, 0.6001], ["N", 0.0011, 0.8359, 0.6036], ["N", 0.998, 0.3352, 0.6004], ["Ga", 0.167, 0.6671, 0.559], ["Ga", 0.3327, 0.9999, 0.5589], ["Ga", 0.1662, 0.1676, 0.558], ["Ga", 0.3332, 0.501, 0.5582], ["Ga", 0.5006, 0.8343, 0.5586], ["Ga", 0.5005, 0.3343, 0.5578], ["Ga", 0.6666, 0.6683, 0.5583], ["Ga", 0.8328, 0.0004, 0.5586], ["Ga", 0.6665, 0.1666, 0.5585], ["Ga", 0.8324, 0.4992, 0.5579], ["Ga", 0.001, 0.834, 0.5593], ["Ga", 0.9995, 0.3329, 0.5581], ["N", 0.0, 0.5, 0.5443], ["N", 0.1667, 0.8333, 0.5443], ["N", 0.0, 0.0, 0.5443], ["N", 0.1667, 0.3333, 0.5443], ["N", 0.3333, 0.6667, 0.5443], ["N", 0.3333, 0.1667, 0.5443], ["N", 0.5, 0.5, 0.5443], ["N", 0.6667, 0.8333, 0.5443], ["N", 0.5, 0.0, 0.5443], ["N", 0.6667, 0.3333, 0.5443], ["N", 0.8333, 0.6667, 0.5443], ["N", 0.8333, 0.1667, 0.5443], ["Ga", 0.0, 0.5, 0.5014], ["Ga", 0.1667, 0.8333, 0.5014], ["Ga", 0.0, 0.0, 0.5014], ["Ga", 0.1667, 0.3333, 0.5014], ["Ga", 0.3333, 0.6667, 0.5014], ["Ga", 0.3333, 0.1667, 0.5014], ["Ga", 0.5, 0.5, 0.5014], ["Ga", 0.6667, 0.8333, 0.5014], ["Ga", 0.5, 0.0, 0.5014], ["Ga", 0.6667, 0.3333, 0.5014], ["Ga", 0.8333, 0.6667, 0.5014], ["Ga", 0.8333, 0.1667, 0.5014], ["N", 0.1667, 0.6667, 0.4874], ["N", 0.3333, 1.0, 0.4874], ["N", 0.1667, 0.1667, 0.4874], ["N", 0.3333, 0.5, 0.4874], ["N", 0.5, 0.8333, 0.4874], ["N", 0.5, 0.3333, 0.4874], ["N", 0.6667, 0.6667, 0.4874], ["N", 0.8333, 1.0, 0.4874], ["N", 0.6667, 0.1667, 0.4874], ["N", 0.8333, 0.5, 0.4874], ["N", 0.0, 0.8333, 0.4874], ["N", 1.0, 0.3333, 0.4874], ["Ga", 0.1667, 0.6667, 0.4445], ["Ga", 0.3333, 1.0, 0.4445], ["Ga", 0.1667, 0.1667, 0.4445], ["Ga", 0.3333, 0.5, 0.4445], ["Ga", 0.5, 0.8333, 0.4445], ["Ga", 0.5, 0.3333, 0.4445], ["Ga", 0.6667, 0.6667, 0.4445], ["Ga", 0.8333, 1.0, 0.4445], ["Ga", 0.6667, 0.1667, 0.4445], ["Ga", 0.8333, 0.5, 0.4445], ["Ga", 0.0, 0.8333, 0.4445], ["Ga", 1.0, 0.3333, 0.4445], ["N", 0.0, 0.5, 0.4304], ["N", 0.1667, 0.8333, 0.4304], ["N", 0.0, 0.0, 0.4304], ["N", 0.1667, 0.3333, 0.4304], ["N", 0.3333, 0.6667, 0.4304], ["N", 0.3333, 0.1667, 0.4304], ["N", 0.5, 0.5, 0.4304], ["N", 0.6667, 0.8333, 0.4304], ["N", 0.5, 0.0, 0.4304], ["N", 0.6667, 0.3333, 0.4304], ["N", 0.8333, 0.6667, 0.4304], ["N", 0.8333, 0.1667, 0.4304], ["Ga", 0.0, 0.5, 0.3875], ["Ga", 0.1667, 0.8333, 0.3875], ["Ga", 0.0, 0.0, 0.3875], ["Ga", 0.1667, 0.3333, 0.3875], ["Ga", 0.3333, 0.6667, 0.3875], ["Ga", 0.3333, 0.1667, 0.3875], ["Ga", 0.5, 0.5, 0.3875], ["Ga", 0.6667, 0.8333, 0.3875], ["Ga", 0.5, 0.0, 0.3875], ["Ga", 0.6667, 0.3333, 0.3875], ["Ga", 0.8333, 0.6667, 0.3875], ["Ga", 0.8333, 0.1667, 0.3875], ["N", 0.1667, 0.6667, 0.3735], ["N", 0.3333, 1.0, 0.3735], ["N", 0.1667, 0.1667, 0.3735], ["N", 0.3333, 0.5, 0.3735], ["N", 0.5, 0.8333, 0.3735], ["N", 0.5, 0.3333, 0.3735], ["N", 0.6667, 0.6667, 0.3735], ["N", 0.8333, 1.0, 0.3735], ["N", 0.6667, 0.1667, 0.3735], ["N", 0.8333, 0.5, 0.3735], ["N", 0.0, 0.8333, 0.3735], ["N", 1.0, 0.3333, 0.3735], ["H", 0.3333, 1.0, 0.3511], ["H", 0.1667, 0.1667, 0.3511], ["H", 0.3333, 0.5, 0.3511], ["H", 0.5, 0.8333, 0.3511], ["H", 0.6667, 0.6667, 0.3511], ["H", 0.6667, 0.1667, 0.3511], ["H", 0.8333, 0.5, 0.3511], ["H", 0.0, 0.8333, 0.3511], ["H", 1.0, 0.3333, 0.3511], ["Ga", 0.0048, 0.4916, 0.9981], ["Ga", 0.1706, 0.8316, 0.0013], ["Ga", 0.999, 0.9961, 0.0006], ["Ga", 0.1654, 0.3233, 0.9992], ["Ga", 0.333, 0.6634, 0.0029], ["Ga", 0.3333, 0.1611, 0.0005], ["Ga", 0.4963, 0.4924, 0.9991], ["Ga", 0.6658, 0.8276, 0.0015], ["Ga", 0.5057, 0.9991, 0.0022], ["Ga", 0.671, 0.3363, 0.9973], ["Ga", 0.8429, 0.6644, 0.9995], ["Ga", 0.8321, 0.1615, 0.9989], ["N", 0.1651, 0.6618, 0.0143], ["N", 0.3373, 0.9977, 0.0147], ["N", 0.1677, 0.1607, 0.0144], ["N", 0.3296, 0.4935, 0.0143], ["N", 0.5006, 0.8301, 0.0156], ["N", 0.4997, 0.328, 0.0135], ["N", 0.6712, 0.6618, 0.0129], ["N", 0.8324, 0.9946, 0.0142], ["N", 0.6696, 0.1694, 0.0139], ["N", 0.8415, 0.4985, 0.0138], ["N", 0.0048, 0.8328, 0.0145], ["N", 0.0004, 0.3262, 0.0134], ["Ga", 0.1653, 0.6653, 0.057], ["Ga", 0.334, 0.0002, 0.0573], ["Ga", 0.167, 0.1663, 0.0569], ["Ga", 0.3326, 0.4982, 0.0569], ["Ga", 0.5002, 0.8333, 0.0579], ["Ga", 0.5006, 0.3326, 0.0563], ["Ga", 0.6677, 0.6657, 0.0563], ["Ga", 0.8334, 0.9999, 0.0569], ["Ga", 0.6678, 0.1685, 0.0565], ["Ga", 0.8346, 0.4996, 0.0563], ["Ga", 0.0003, 0.8332, 0.057], ["Ga", 1.0, 0.3327, 0.0563], ["N", 0.0, 0.5, 0.071], ["N", 0.1667, 0.8333, 0.071], ["N", 0.0, 0.0, 0.071], ["N", 0.1667, 0.3333, 0.071], ["N", 0.3333, 0.6667, 0.071], ["N", 0.3333, 0.1667, 0.071], ["N", 0.5, 0.5, 0.071], ["N", 0.6667, 0.8333, 0.071], ["N", 0.5, 0.0, 0.071], ["N", 0.6667, 0.3333, 0.071], ["N", 0.8333, 0.6667, 0.071], ["N", 0.8333, 0.1667, 0.071], ["Ga", 0.0, 0.5, 0.1139], ["Ga", 0.1667, 0.8333, 0.1139], ["Ga", 0.0, 0.0, 0.1139], ["Ga", 0.1667, 0.3333, 0.1139], ["Ga", 0.3333, 0.6667, 0.1139], ["Ga", 0.3333, 0.1667, 0.1139], ["Ga", 0.5, 0.5, 0.1139], ["Ga", 0.6667, 0.8333, 0.1139], ["Ga", 0.5, 0.0, 0.1139], ["Ga", 0.6667, 0.3333, 0.1139], ["Ga", 0.8333, 0.6667, 0.1139], ["Ga", 0.8333, 0.1667, 0.1139], ["N", 0.1667, 0.6667, 0.128], ["N", 0.3333, 1.0, 0.128], ["N", 0.1667, 0.1667, 0.128], ["N", 0.3333, 0.5, 0.128], ["N", 0.5, 0.8333, 0.128], ["N", 0.5, 0.3333, 0.128], ["N", 0.6667, 0.6667, 0.128], ["N", 0.8333, 1.0, 0.128], ["N", 0.6667, 0.1667, 0.128], ["N", 0.8333, 0.5, 0.128], ["N", 0.0, 0.8333, 0.128], ["N", 1.0, 0.3333, 0.128], ["Ga", 0.1667, 0.6667, 0.1709], ["Ga", 0.3333, 1.0, 0.1709], ["Ga", 0.1667, 0.1667, 0.1709], ["Ga", 0.3333, 0.5, 0.1709], ["Ga", 0.5, 0.8333, 0.1709], ["Ga", 0.5, 0.3333, 0.1709], ["Ga", 0.6667, 0.6667, 0.1709], ["Ga", 0.8333, 1.0, 0.1709], ["Ga", 0.6667, 0.1667, 0.1709], ["Ga", 0.8333, 0.5, 0.1709], ["Ga", 0.0, 0.8333, 0.1709], ["Ga", 1.0, 0.3333, 0.1709], ["N", 0.0, 0.5, 0.1849], ["N", 0.1667, 0.8333, 0.1849], ["N", 0.0, 0.0, 0.1849], ["N", 0.1667, 0.3333, 0.1849], ["N", 0.3333, 0.6667, 0.1849], ["N", 0.3333, 0.1667, 0.1849], ["N", 0.5, 0.5, 0.1849], ["N", 0.6667, 0.8333, 0.1849], ["N", 0.5, 0.0, 0.1849], ["N", 0.6667, 0.3333, 0.1849], ["N", 0.8333, 0.6667, 0.1849], ["N", 0.8333, 0.1667, 0.1849], ["Ga", 0.0, 0.5, 0.2278], ["Ga", 0.1667, 0.8333, 0.2278], ["Ga", 0.0, 0.0, 0.2278], ["Ga", 0.1667, 0.3333, 0.2278], ["Ga", 0.3333, 0.6667, 0.2278], ["Ga", 0.3333, 0.1667, 0.2278], ["Ga", 0.5, 0.5, 0.2278], ["Ga", 0.6667, 0.8333, 0.2278], ["Ga", 0.5, 0.0, 0.2278], ["Ga", 0.6667, 0.3333, 0.2278], ["Ga", 0.8333, 0.6667, 0.2278], ["Ga", 0.8333, 0.1667, 0.2278], ["N", 0.1667, 0.6667, 0.2419], ["N", 0.3333, 1.0, 0.2419], ["N", 0.1667, 0.1667, 0.2419], ["N", 0.3333, 0.5, 0.2419], ["N", 0.5, 0.8333, 0.2419], ["N", 0.5, 0.3333, 0.2419], ["N", 0.6667, 0.6667, 0.2419], ["N", 0.8333, 1.0, 0.2419], ["N", 0.6667, 0.1667, 0.2419], ["N", 0.8333, 0.5, 0.2419], ["N", 0.0, 0.8333, 0.2419], ["N", 1.0, 0.3333, 0.2419], ["H", 0.3333, 1.0, 0.2642], ["H", 0.1667, 0.1667, 0.2642], ["H", 0.3333, 0.5, 0.2642], ["H", 0.5, 0.8333, 0.2642], ["H", 0.6667, 0.6667, 0.2642], ["H", 0.6667, 0.1667, 0.2642], ["H", 0.8333, 0.5, 0.2642], ["H", 0.0, 0.8333, 0.2642], ["H", 1.0, 0.3333, 0.2642], ["O", 0.4, 0.112, 0.8037], ["Al", 0.1373, 0.2539, 0.8814], ["O", 0.5639, 0.4575, 0.9033], ["O", 0.3078, 0.1198, 0.9592], ["Al", 0.5819, 0.4364, 0.9405], ["O", 0.788, 0.7505, 0.9148], ["Al", 0.0651, 0.3488, 0.9354], ["N", 0.385, 0.6961, 0.7577], ["N", 0.5686, 0.7709, 0.8131], ["Al", 0.4826, 0.2857, 0.6764], ["Al", 0.7903, 0.6459, 0.7646], ["Al", 0.6044, 0.3654, 0.8341], ["O", 0.4135, 0.1291, 0.6986], ["O", 0.9426, 0.6138, 0.6962], ["O", 0.0089, 0.0486, 0.6553], ["N", 0.6404, 0.3159, 0.6563], ["Al", 0.4277, 0.0182, 0.833], ["O", 0.3206, 0.8293, 0.8154], ["O", 0.0724, 0.0768, 0.8637], ["Al", 0.339, 0.8668, 0.8825], ["N", 0.9668, 0.7466, 0.8667], ["Al", 0.2349, 0.5878, 0.8869], ["O", 0.2158, 0.8343, 0.9612], ["Al", 0.9284, 0.8744, 0.7969], ["O", 0.0059, 0.3423, 0.7073], ["Al", 0.1533, 0.7747, 0.8009], ["Al", 0.9968, 0.3417, 0.669], ["Al", 0.3466, 0.8293, 0.7461], ["O", 0.1697, 0.8905, 0.7093], ["Al", 0.0747, 0.4567, 0.8309], ["N", 0.2002, 0.7179, 0.9064], ["O", 0.5096, 0.9993, 0.9607], ["Al", 0.0629, 0.2341, 0.725], ["Al", 0.0889, 0.2827, 0.782], ["O", 0.3095, 0.3978, 0.8672], ["Al", 0.3716, 0.2047, 0.7301], ["O", 0.3734, 0.841, 0.7037], ["O", 0.6225, 0.8209, 0.961], ["O", 0.0513, 0.2921, 0.8491], ["O", 0.3596, 0.7165, 0.8643], ["O", 0.4851, 0.6519, 0.9098], ["Al", 0.66, 0.9903, 0.9458], ["Al", 0.8088, 0.4836, 0.6729], ["N", 0.8425, 0.5046, 0.7552], ["O", 0.4093, 0.0183, 0.9095], ["O", 0.96, 0.4705, 0.6538], ["O", 0.1863, 0.8079, 0.7623], ["O", 0.6054, 0.6139, 0.7585], ["Al", 0.6361, 0.6532, 0.8275], ["N", 0.7994, 0.6915, 0.806], ["O", 0.2356, 0.0845, 0.7547], ["Al", 0.5627, 0.1535, 0.7829], ["Al", 0.5134, 0.8657, 0.677], ["Al", 0.8073, 0.1197, 0.8913], ["O", 0.7212, 0.2022, 0.7572], ["Al", 0.8677, 0.5085, 0.9442], ["Al", 0.8935, 0.6398, 0.8332], ["O", 0.4984, 0.5266, 0.6549], ["Al", 0.1015, 0.9344, 0.8742], ["Al", 0.9454, 0.4849, 0.7213], ["Al", 0.3306, 0.9585, 0.6844], ["O", 0.0933, 0.9523, 0.9141], ["Al", 0.6873, 0.9678, 0.8235], ["N", 0.6763, 0.8493, 0.6596], ["Al", 0.4784, 0.6554, 0.9481], ["O", 0.9843, 0.1386, 0.7581], ["O", 0.2502, 0.2463, 0.9108], ["N", 0.0269, 0.4926, 0.9543], ["O", 0.745, 0.5058, 0.8529], ["Al", 0.9439, 0.8343, 0.9363], ["O", 0.5046, 0.9764, 0.8637], ["O", 0.6418, 0.0315, 0.7005], ["O", 0.5084, 0.4631, 0.8246], ["O", 0.1939, 0.8259, 0.6592], ["O", 0.5967, 0.0517, 0.8106], ["O", 0.481, 0.9958, 0.755], ["O", 0.0731, 0.5239, 0.867], ["Al", 0.1206, 0.724, 0.6938], ["O", 0.4773, 0.3734, 0.7094], ["O", 0.1754, 0.3842, 0.7504], ["O", 0.7854, 0.6221, 0.653], ["O", 0.9839, 0.2186, 0.9059], ["O", 0.107, 0.9213, 0.8044], ["O", 0.9057, 0.0466, 0.7084], ["O", 0.801, 0.0556, 0.8548], ["Al", 0.5567, 0.7466, 0.7711], ["O", 0.5164, 0.2115, 0.8548], ["Al", 0.6944, 0.335, 0.7403], ["O", 0.8084, 0.1318, 0.9598], ["O", 0.7146, 0.2016, 0.8991], ["O", 0.2576, 0.9434, 0.86], ["Al", 0.3189, 0.3967, 0.8282], ["O", 0.3741, 0.544, 0.7078], ["O", 0.1939, 0.2068, 0.7076], ["O", 0.984, 0.3526, 0.7974], ["N", 0.9267, 0.8441, 0.7555], ["N", 0.7685, 0.3502, 0.7039], ["O", 0.9065, 0.6842, 0.9596], ["O", 0.4821, 0.9906, 0.6565], ["Al", 0.1609, 0.1226, 0.9395], ["Al", 0.6572, 0.7782, 0.8978], ["Al", 0.6431, 0.037, 0.7399], ["O", 0.2187, 0.4616, 0.9127], ["O", 0.3314, 0.6629, 0.9615], ["Al", 0.6694, 0.6761, 0.6678], ["O", 0.6965, 0.9501, 0.9094], ["O", 0.3248, 0.2084, 0.6537], ["O", 0.5216, 0.2594, 0.754], ["O", 0.0031, 0.9834, 0.9601], ["Al", 0.8746, 0.4352, 0.7907], ["N", 0.0108, 0.5935, 0.8128], ["Al", 0.5296, 0.5454, 0.7225], ["Al", 0.3868, 0.4379, 0.9034], ["O", 0.1407, 0.6039, 0.7192], ["O", 0.8722, 0.5531, 0.9073], ["N", 0.1962, 0.2377, 0.8063], ["Al", 0.0285, 0.6392, 0.886], ["Al", 0.3419, 0.5214, 0.6698], ["Al", 0.2613, 0.5539, 0.7356], ["N", 0.6936, 0.3869, 0.9578], ["Al", 0.1694, 0.1939, 0.6698], ["Al", 0.6953, 0.1943, 0.679], ["Al", 0.3818, 0.7133, 0.8256], ["Al", 0.7691, 0.6171, 0.8854], ["Al", 0.5512, 0.1325, 0.8846], ["O", 0.8734, 0.9918, 0.8097], ["O", 0.6913, 0.9122, 0.753], ["O", 0.1314, 0.2692, 0.9598], ["Al", 0.1887, 0.6725, 0.9451], ["O", 0.6767, 0.6605, 0.7042], ["O", 0.6759, 0.7024, 0.8651], ["N", 0.48, 0.4984, 0.9585], ["Al", 0.2422, 0.1056, 0.7945], ["N", 0.8357, 0.1756, 0.6576], ["O", 0.263, 0.5267, 0.8204], ["O", 0.3735, 0.6871, 0.6566], ["Al", 0.9748, 0.115, 0.8379], ["Al", 0.8397, 0.0184, 0.6727], ["Al", 0.3561, 0.9954, 0.9457], ["O", 0.6934, 0.3367, 0.8042], ["Al", 0.1152, 0.9048, 0.7449], ["Al", 0.8696, 0.9681, 0.7433], ["N", 0.1724, 0.3615, 0.657]]}, "definitions": "The barrier for holes is the channel's valence edge less the insulator's, and that for electrons is the insulator's conduction edge less the channel's. By our own rule, the glass's valence edge passes over one filled level for every 20 anions, which in oxides usually puts it 0.2 to 0.7 eV under the highest, and with nitrogen can put it further. Its conduction edge passes over up to as many empty levels that are spread over fewer than ten atoms.", "run_times": ["r²SCAN and HSE06 on the channel's crystal (4 atoms): 11 s on 16 vCPUs (Intel Xeon).", "melt, quench and vibrations of the glass with PET-MAD, 6 runs (130 atoms): 1,934 to 3,005 s each on 4 vCPUs (AMD EPYC).", "r²SCAN relaxation of the glass in the DFT code, 6 runs (130 atoms): 76 to 394 s each on 16 vCPUs (AMD EPYC, Intel Xeon).", "levels of the glass in the DFT code, once with HSE06 and twice with dielectric-dependent PBE0, 6 runs (130 atoms): 138 to 437 s each on 16 vCPUs (AMD EPYC, Intel Xeon).", "melt and quench of the insulator on the channel with PET-MAD, 10 runs (311 atoms): 803 to 2,347 s each on 16 vCPUs (AMD EPYC, Intel Xeon).", "r²SCAN relaxation of the stack in the DFT code, 10 runs (401 atoms): 290 to 857 s each on 16 vCPUs (AMD EPYC, Intel Xeon)."]}